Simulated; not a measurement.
{"formula": "Ca2MnTaO6", "space_group": "P-1", "property": "orbital make-up of the electronic states", "method": {"name": "r²SCAN+U (U = 1.7 eV on Mn), with Löwdin's projections of the states", "program": "our DFT code", "known_error": "In our tests on eleven compounds of Cr to Ni, VASP's U, which acts on other orbitals than our DFT code's, gave the d states 1 to 9 points more of the valence edge, in one made the lowest empty state another band's, and moved the d states' centre up by up to 0.4 eV and the anion's p down by up to 0.6 in the five where those were compared, while another choice of orbitals often changes a share by 10 to 60% of itself."}, "notes": ["Our DFT code projects the states on free atoms' orbitals, made orthogonal by Löwdin's method, and our own script averages over energy, so counts and shares are approximate.", "A shell's centre is the mean energy of the middle 80% of its filled states, over all its element's atoms, and its marks are the means around their 10% and 90% points. Its count includes its share of the bonds, so a formally empty shell has one too.", "What a shell has below the lowest energy that is counted, as in the 2s bands of N, O and F, is left out, so its count can be short.", "Energies are from the valence-band top, and states are counted down to −12 eV. A shell may have gaps between its marks, so its centre is a mean and needn't be a level. Weight in a distant band can pull a mark far out, and the centre too.", "The U lowers the filled states of the shell that it acts on and raises the empty ones, so these figures depend on its size.", "The shares of the highest filled and the lowest empty state are means over any states that are degenerate with them. Those within 0.3 eV can differ, since a flatter band nearby can outweigh that state.", "The rest of the states lies in shells that aren't named, such as most elements' outer s, or in no orbital, as between the atoms. Most metals' empty p shells aren't projected on, so their neighbours' counts and shares take in part of that weight.", "The empty d shell of Ca is projected on for the shares, and not for the counts.", "The d shell of Ca is wide enough to take in part of the neighbours' states, so its weight in the filled states can be too high.", "These states are calculated without spin–orbit coupling, which would split Ta 5d.", "The remaining notes are on the crystal's structure and ground state.", "In our tests on oxides, the gap in r²SCAN with a U missed measured ones by 0.5 eV on average, and was about as often too wide as too narrow.", "r²SCAN+U can choose the wrong magnetic order, or give one to a crystal that really has none."], "caution": "The crystal's structure or ground state is in some doubt; see the notes after the results.", "values": {"filled_shells": {"Mn 3d": {"electrons_per_atom": 4.9, "centre_eV": -3.77, "lower_mark_eV": -5.8, "upper_mark_eV": -0.9}, "Ta 5d": {"electrons_per_atom": 2.4, "centre_eV": -4.7, "lower_mark_eV": -5.9, "upper_mark_eV": -2.9}, "O 2p": {"electrons_per_atom": 5.1, "centre_eV": -3.23, "lower_mark_eV": -5.5, "upper_mark_eV": -1.5}}, "shares_within_0.3_eV_of_the_valence_band_top_percent": {"O 2p": 50, "Mn 3d": 41, "Ta 5d": 3, "Ca 3d": 1, "the rest": 6}, "shares_within_0.3_eV_of_the_conduction_band_bottom_percent": {"Mn 3d": 54, "O 2p": 29, "Ta 5d": 8, "Ca 3d": 1, "the rest": 8}, "shares_of_the_highest_filled_state_percent": {"O 2p": 52, "Mn 3d": 41, "Ta 5d": 1, "the rest": 6}, "shares_of_the_lowest_empty_state_percent": {"Mn 3d": 55, "O 2p": 23, "Ta 5d": 13, "the rest": 8}}, "structure": {"cell": {"a": 5.353, "b": 5.389, "c": 5.55, "alpha": 118.53, "beta": 118.52, "gamma": 90.16}, "sites": [["Ca", "2i", 0.2661, 0.7628, 0.5287], ["Mn", "1a", 0, 0, 0], ["Ta", "1e", 0.5, 0.5, 0], ["O", "2i", 0.1503, 0.2376, 0.8934], ["O", "2i", 0.2997, 0.8091, 0.0065], ["O", "2i", 0.3189, 0.3214, 0.5299]], "relaxed_in": "r²SCAN+U (U = 1.7 eV on Mn)", "starting_structure": "a calculated one from the Alexandria database"}, "ground_state": {"method": "r²SCAN+U", "program": "our DFT code", "energy_above_hull_meV_per_atom": 21, "magnetic_order": "antiferromagnetic"}, "notes_on_the_results": {"notes": ["The remaining notes are on the crystal's structure and ground state.", "The crystal lies 21 meV per atom above another structure of this formula, one built by analogy with a form of Ca₂CrTaO₆, in space group P-1 too but with its atoms arranged differently.", "Another structure of this formula, one from the Materials Project in space group P2_1/m, lies 7 meV per atom below the crystal.", "In rougher runs, whose k-points may differ, another magnetic order lies only 0.2 meV per Mn above the one that is given, and has a gap in r²SCAN+U that is about 0.7 eV narrower.", "The electrons with a U may settle in several states, and this is the lowest that a search found in this cell."]}, "run_times": {"this_property": ["Our DFT code, r²SCAN+U single point with density of states, 2 runs (20 atoms, 90 k-points, 864-point k-mesh for the density of states, spin-polarised): 2.1 to 3.6 min each on 16 vCPUs (AMD EPYC).", "Of these, the runs added for the analysis of the shells (methods run: r²SCAN+U) used 34 vCPU-minutes.", "Of these, the runs added for the analysis of the band edges (methods run: r²SCAN+U) used 58 vCPU-minutes.", "A calculation may also rest on runs that weren't added for it."]}}